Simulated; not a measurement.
{"material": "amorphous Ge₃₈Sb₃₀S₂₆Te₆", "family": "selector and phase-change alloys", "design": {"base": "Ge", "second": "Te", "second_percent": 6, "third": "Sb", "third_percent": 30, "fourth": "S", "fourth_percent": 26}, "nominal_atomic_percent": {"Ge": 38.0, "S": 26.0, "Sb": 30.0, "Te": 6.0}, "method": "One cell of this glass, which learned potentials quenched from the melt and DFT then relaxed. One cell's values scatter about the glass's. The melts were cooled under a load, which was chosen to bring six trial glasses near their measured densities. So fast a quench leaves more disorder than a real glass has, and the composition may really crystallise or unmix. VASP then calculated the cells in r²SCAN+rVV10 at one k-point, without spin. A cell counts as relaxed if no force is over 0.15 eV/Å. A learned potential proposes how the ions follow a strain or a field, and directions in which it slides are pinned. That can leave one cell's modulus a fifth too high. The moduli are Voigt's averages, an upper bound. Neighbours are counted within 0.4 Å of the sum of their covalent radii but not across four-membered rings, and their means are over the atoms. The mean bond length averages each kind of bond's median. The formation energy is from the elements' crystals and molecules, whose runs had their own cutoff and k-meshes, with no correction. The electrons' responses are plain r²SCAN's. The spectrum is of independent electrons on a finer mesh, with the empty bands raised by HSE06's shift. Tauc's line is fitted where α is 100,000 to 400,000 per cm. The index is at 1550 nm, from that spectrum alone. The index leaves out the defects' absorption, below the Tauc gap or under 0.25 eV in r²SCAN. A nearly gapless cell's index can be a fifth from the others'.", "check_against_measurements": {"summary": "Against measurements on chalcogenide films and glasses, this method's mean error, and its root-mean-square error in a change, were: density 3% low and 4% (32 cases, and 1 with no value); Young's modulus 14% low and 20% (32 cases); index 7% high and 11% (18 cases); dielectric constant κ 4% high and 24% (8 cases, and 2 with no value); Tauc gap 22% low and 29% (27 cases). Over amorphous materials of all sorts, they were 1% high and 2% for 50 bond lengths, and 1% high and 13% for 53 coordination numbers. Between like materials the Tauc gap did no better than predicting no change. There were too few cases to judge dielectric constant κ. No formation energy or thermal conductivity was compared.", "properties": {"density": {"bar": "met", "least_change_taken_as_resolved": "10%"}, "Young's modulus": {"bar": "missed, with an error in a change of 20%, against a bar of 13% and 44% for predicting no change", "least_change_taken_as_resolved": "22%"}, "refractive index": {"bar": "missed, with an error in a change of 11%, against a bar of 3.5% and 22% for predicting no change", "least_change_taken_as_resolved": "13%"}, "mean bond length": {"bar": "missed, with an error in a change of 2.7% among films, against a bar of 2% and 22% for predicting no change", "least_change_taken_as_resolved": "4%"}, "mean coordination number": {"bar": "missed, with an error in a change of 13% (15% among films), against a bar of 10% and 69% for predicting no change", "least_change_taken_as_resolved": "17%"}}, "failed": {"Tauc gap, between like materials": "an error in a change of 29%, against a bar of 9% and 24% for predicting no change"}}, "atoms_in_the_cell": {"Ge": 38, "S": 26, "Sb": 30, "Te": 6}, "density_g_per_cm3": 5.005, "youngs_modulus_gpa": 36.167, "mean_coordination": 3.08, "mean_bond_length_angstrom": 2.585, "formation_energy_ev_per_atom": -0.001, "bulk_modulus_gpa": 27.909, "shear_modulus_gpa": 14.083, "failures": [], "structure_from_the_learned_potential": {"cubic_cell_side_angstrom": 13.85, "positions_angstrom": {"Ge": [[2.993, 13.011, 5.257], [3.442, 13.815, 3.017], [13.53, 0.893, 2.726], [1.908, 10.055, 3.582], [6.825, 10.323, 12.204], [10.802, 13.803, 0.251], [12.552, 3.744, 0.162], [8.513, 11.892, 1.348], [12.131, 3.691, 7.444], [2.962, 11.682, 1.917], [10.306, 10.575, 6.184], [12.374, 5.994, 3.421], [6.561, 13.183, 0.531], [9.451, 3.031, 2.273], [8.717, 8.092, 8.857], [5.874, 0.336, 2.792], [4.53, 7.586, 12.035], [12.562, 12.645, 1.675], [8.777, 6.012, 0.348], [5.44, 0.153, 9.282], [1.558, 5.28, 11.873], [6.948, 4.303, 0.09], [2.954, 4.845, 13.808], [5.299, 9.673, 5.307], [8.105, 2.802, 5.406], [8.421, 10.47, 3.395], [2.456, 1.059, 6.737], [10.814, 0.611, 5.152], [6.681, 7.6, 2.715], [5.119, 12.032, 6.061], [8.214, 4.583, 7.123], [13.26, 9.508, 3.447], [3.828, 8.839, 0.163], [1.987, 1.86, 2.51], [2.268, 2.521, 0.182], [5.056, 5.134, 12.527], [8.586, 13.081, 10.393], [0.311, 6.906, 5.31]], "S": [[11.819, 2.085, 1.683], [12.611, 4.278, 9.522], [6.535, 12.477, 11.271], [13.009, 8.854, 5.576], [1.958, 10.917, 10.675], [11.866, 11.287, 3.362], [6.138, 9.957, 3.177], [10.768, 7.349, 8.266], [13.17, 0.931, 4.982], [5.482, 9.069, 10.649], [4.993, 11.772, 8.297], [4.527, 7.373, 1.746], [0.301, 2.232, 12.979], [12.255, 7.948, 2.181], [7.618, 0.309, 8.563], [10.214, 5.28, 1.996], [1.245, 11.638, 5.057], [8.502, 11.8, 5.209], [10.277, 2.904, 4.573], [2.541, 7.171, 10.86], [13.785, 4.581, 2.125], [7.921, 8.05, 0.795], [7.315, 4.065, 3.629], [13.395, 6.153, 12.297], [2.233, 0.225, 8.884], [9.537, 13.694, 2.241]], "Sb": [[0.681, 3.067, 5.973], [3.136, 7.965, 4.885], [6.845, 0.229, 5.387], [4.555, 11.382, 13.657], [1.178, 13.043, 11.804], [1.729, 3.261, 10.168], [1.117, 8.73, 0.321], [2.091, 5.974, 2.189], [5.606, 2.994, 2.186], [6.051, 5.818, 6.105], [0.796, 11.588, 0.411], [9.508, 8.335, 4.587], [4.633, 3.096, 10.747], [0.348, 8.402, 11.395], [7.564, 6.401, 10.647], [4.686, 6.35, 8.551], [2.267, 11.556, 8.313], [7.995, 3.737, 9.624], [9.257, 10.73, 8.88], [10.544, 5.718, 6.412], [10.158, 6.388, 11.932], [13.21, 0.663, 8.799], [10.523, 3.604, 11.172], [2.396, 4.701, 7.817], [7.352, 8.301, 6.458], [11.931, 10.68, 9.947], [3.225, 3.822, 3.862], [0.468, 6.768, 8.025], [2.833, 8.451, 7.685], [12.171, 13.26, 11.238]], "Te": [[12.999, 11.929, 7.624], [4.904, 1.997, 6.911], [10.599, 1.518, 7.8], [10.099, 11.069, 13.334], [8.263, 2.344, 12.897], [4.265, 1.277, 12.918]]}}, "structure_relaxed_by_dft": {"cubic_cell_side_angstrom": 13.853, "positions_angstrom": {"Ge": [[3.044, 13.026, 5.242], [3.625, 13.85, 3.03], [13.63, 0.578, 2.794], [1.89, 10.109, 3.556], [7.36, 10.179, 11.547], [10.829, 0.433, 0.424], [12.583, 3.663, 0.264], [8.714, 11.623, 1.087], [12.118, 3.745, 7.469], [2.982, 11.742, 1.909], [10.105, 10.398, 6.285], [12.415, 5.966, 3.443], [6.693, 12.833, 0.148], [9.433, 3.251, 2.439], [8.678, 8.183, 8.786], [6.12, 0.282, 2.791], [4.568, 7.579, 11.926], [12.212, 12.19, 1.226], [8.769, 5.925, 0.332], [5.223, 0.41, 9.271], [1.58, 5.306, 11.889], [7.002, 4.11, 0.035], [2.965, 4.8, 13.812], [5.222, 9.726, 5.22], [8.218, 2.911, 5.469], [8.533, 10.421, 3.304], [2.368, 1.071, 6.666], [10.793, 0.882, 5.006], [6.693, 7.577, 2.718], [5.128, 12.043, 6.129], [8.288, 4.714, 7.172], [13.263, 9.503, 3.439], [3.907, 8.787, 0.079], [2.027, 1.858, 2.661], [2.248, 2.472, 0.295], [5.07, 5.102, 12.562], [8.521, 13.655, 10.813], [0.359, 6.878, 5.309]], "S": [[11.868, 2.0, 1.893], [12.589, 4.27, 9.6], [6.624, 12.451, 11.556], [12.971, 8.823, 5.558], [1.806, 10.863, 10.624], [11.895, 11.29, 3.332], [6.212, 10.025, 3.13], [10.812, 7.541, 8.389], [13.19, 0.905, 5.098], [5.367, 9.215, 10.552], [4.931, 11.823, 8.396], [4.505, 7.392, 1.761], [0.286, 2.09, 13.089], [12.424, 7.896, 2.117], [7.524, 0.659, 8.936], [10.267, 5.38, 1.978], [1.242, 11.693, 5.036], [8.737, 11.853, 5.061], [10.43, 3.26, 4.622], [2.435, 7.241, 10.866], [13.846, 4.512, 2.163], [7.81, 7.943, 0.693], [7.396, 4.262, 3.658], [13.39, 6.074, 12.382], [2.088, 0.228, 8.797], [9.477, 13.514, 2.141]], "Sb": [[0.576, 3.086, 5.931], [3.027, 7.89, 4.806], [6.848, 0.181, 5.478], [4.466, 11.324, 13.605], [1.091, 13.004, 11.731], [1.71, 3.221, 10.266], [1.2, 8.748, 0.269], [2.093, 5.996, 2.144], [5.774, 2.963, 2.292], [6.015, 5.819, 6.19], [0.808, 11.563, 0.348], [9.431, 8.198, 4.527], [4.613, 3.064, 10.798], [0.175, 8.373, 11.463], [7.603, 6.587, 10.651], [4.603, 6.404, 8.579], [2.292, 11.551, 8.292], [7.935, 3.872, 9.661], [8.861, 10.878, 9.091], [10.644, 5.908, 6.521], [10.162, 6.352, 11.932], [13.062, 0.581, 8.762], [10.537, 3.583, 11.059], [2.354, 4.643, 7.877], [7.303, 8.339, 6.423], [11.666, 10.689, 9.927], [3.392, 3.902, 3.749], [0.44, 6.76, 8.058], [2.781, 8.455, 7.597], [12.05, 13.212, 11.239]], "Te": [[12.797, 11.878, 7.567], [4.867, 2.011, 6.914], [10.519, 1.601, 7.692], [10.702, 10.59, 13.528], [8.278, 1.997, 12.904], [4.306, 1.273, 13.043]]}}, "run_times": ["melt and quench on a learned NEP in LAMMPS, and an anneal on PET-MAD-S 1.6, 6 runs (100 atoms): 1,147 to 1,517 s each on 4 vCPUs (AMD EPYC).", "r²SCAN+rVV10 relaxation in VASP, 6 runs (100 atoms): 734 to 1,923 s each on 16 vCPUs (AMD EPYC, Intel Xeon).", "r²SCAN response to a field in VASP, 3 runs (100 atoms): 2,857 to 3,993 s each on 16 vCPUs (AMD EPYC).", "r²SCAN+rVV10 force constants in VASP, 3 runs (100 atoms): 442 to 590 s each on 16 vCPUs (AMD EPYC, Intel Xeon).", "r²SCAN+rVV10 elastic constants in VASP, 6 runs (100 atoms): 628 to 1,182 s each on 16 vCPUs (AMD EPYC, Intel Xeon).", "HSE06 levels in VASP, 4 runs (100 atoms): 149 to 202 s each on 16 vCPUs (AMD EPYC, Intel Xeon).", "r²SCAN optical spectrum in VASP, 4 runs (100 atoms): 382 to 775 s each on 16 vCPUs (AMD EPYC, Intel Xeon).", "r²SCAN response to a field in VASP, with no result: 79 s on 16 vCPUs (Intel Xeon)."]}